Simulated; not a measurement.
{"formula": "AlMo4S8", "space_group": "F-43m", "property": "surface energy and band edges", "of": {"face": "(1 0 0)", "terminations": ["4 S, with 2 Mo at 0.31 Å beneath it as cut", "4 S, with 2 Mo at 0.32 Å beneath it as cut"]}, "method": {"name": "r²SCAN on a slab, with HSE06 for the band edges that are marked so", "program": "dft", "known_error": "Magnets with a gap are untested, and on ten faces of other crystals ionisation energies were on average 0.8 eV too low in r²SCAN and 0.4 eV off in HSE06, and up to 1.7 and 1.1 too low."}, "notes": ["The slab was started in the crystal's magnetic order, and no other was tried at the face.", "The cut breaks 8.4 Mo–S (2.61 to 2.64 Å) bonds per nm², for the two new faces together.", "The slab's two sides differ, so its energy and stress are their means, and any pair of numbers is in the order of the terminations.", "The slab's atoms weren't shaken in DFT, so any distortion that orders the orbitals at the face may have been missed. In our tests with a U on six faces whose ions have a choice of orbitals, shaking lowered two surface energies, by 12 and 23%.", "The slab is bare and stoichiometric. A learned potential (PET-OMat) chose its cut and starting positions, from which r²SCAN relaxed it, with its middle held. A reconstruction may have been missed.", "The remaining notes are on the crystal's structure and ground state.", "r²SCAN can choose the wrong magnetic order, or give one to a crystal that really has none."], "caution": "The crystal's structure or ground state is in some doubt; see the notes after the results.", "values": {"mean_surface_energy_J_per_m2": 0.47, "ionisation_energy_eV": [5.32, 5.21], "electron_affinity_eV": [5.0, 4.89], "ionisation_energy_hse06_eV": [5.69, 5.57], "electron_affinity_hse06_eV": [4.69, 4.57], "mean_tensile_surface_stress_averaged_over_directions_N_per_m": 0.9, "outer_atoms_move_out_from_slab_middle_A": [{"S": 0.01}, {"S": {"least": -0.04, "greatest": 0.07}}]}, "structure": {"cell": {"a": 9.787}, "sites": [["Al", "4a", 0, 0, 0], ["Mo", "16e", 0.3984, 0.3984, 0.3984], ["S", "16e", 0.134, 0.134, 0.134], ["S", "16e", 0.6332, 0.6332, 0.6332]], "relaxed_in": "r²SCAN", "starting_structure": "a measured one from the Crystallography Open Database", "slab": {"atoms": 65, "thickness_A": 24.5, "surface_cell": {"a": 6.88, "b": 6.96, "gamma": 90.0}}}, "ground_state": {"method": "r²SCAN", "program": "dft", "energy_above_hull_meV_per_atom": 0, "magnetic_order": "ferromagnetic", "kind_of_order_is_decided_in_this_method": false}, "notes_on_the_results": {"notes": ["The remaining notes are on the crystal's structure and ground state.", "The magnetic order is undecided, since the lowest states are too close to rank with confidence.", "A distortion to a lower symmetry strains the crystal by up to 1.2% and shifts atoms by up to 0.05 Å, which is averaged out in the structure that is given.", "In r²SCAN, a gap as narrow as this crystal's is often half the real one, or less."]}, "run_times": {"this_property": ["The learned potential PET-OMat, first guess at the structure, which DFT may not use (13 atoms): 10 s on 4 vCPUs (AMD EPYC).", "The learned potential PET-OMat, screening and relaxations of candidate slabs, 3 runs (at most 96 atoms): from 80 s (1 face) to 2.0 min (7 faces) on 16 vCPUs, summing to 4.9 min.", "r²SCAN single point, 14 runs (spin-polarised): from 17 s (26 atoms, 9 k-points, cell with vacuum) to 5.3 min (78 atoms, 15 k-points, cell with vacuum) on 16 vCPUs (AMD EPYC), summing to 27 min.", "r²SCAN single point, 3 runs (13 atoms, spin-polarised): from 49 s (150 k-points) to 1.7 min (180 k-points) on 4 vCPUs (AMD EPYC), summing to 3.8 min.", "r²SCAN single point, 2 runs (78 atoms, 64 k-points, spin-polarised, cell with vacuum): 4.4 to 6.0 min each on 32 vCPUs (AMD EPYC).", "r²SCAN relaxation in a fixed cell, 8 runs (spin-polarised, cell with vacuum): from 49 s (26 atoms, 16 k-points, 6 steps) to 8.2 min (78 atoms, 36 k-points, 7 steps) on 16 vCPUs (AMD EPYC), summing to 22 min.", "r²SCAN single point with band energies (65 atoms, 25 k-points, bands at 16 k-points, spin-polarised, cell with vacuum): 2.7 min on 16 vCPUs (AMD EPYC).", "r²SCAN single point with band energies, 2 runs (13 atoms, bands at 1 k-point, spin-polarised): 12 s (3×3×3 k-mesh) and 22 s (108 k-points) on 4 vCPUs (AMD EPYC).", "r²SCAN single point with band energies (78 atoms, 64 k-points, bands at 15 k-points, spin-polarised, cell with vacuum): 5.1 min on 32 vCPUs (AMD EPYC).", "HSE06 single point with band energies (13 atoms, 3×3×3 k-mesh, bands at 4 k-points, spin-polarised): 42 s on 16 vCPUs (AMD EPYC).", "PBEsol+U single point (13 atoms, 16 k-points, spin-polarised): 10 s on 4 vCPUs (AMD EPYC).", "HSE06 single point, 3 runs (spin-polarised): from 45 s (13 atoms, 3×3×3 k-mesh) to 79 min (26 atoms, 9 k-points, cell with vacuum) on 16 vCPUs, summing to 1.8 h.", "HSE06 single point, unfinished (52 atoms, 9 k-points, spin-polarised, cell with vacuum): 5.0 h on 16 vCPUs (AMD EPYC).", "Together these used 133 vCPU-hours.", "These runs were for 3 cuts of its faces together."]}}